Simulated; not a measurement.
{"formula": "CdBe2F6", "space_group": "C2/c", "property": "effective masses", "method": {"name": "r²SCAN without spin–orbit coupling or phonons, as the bare bands' conductivity masses, averaged over each edge's carriers at 300 K", "program": "The DFT code and BoltzTraP2 26.3.1", "known_error": "We have no test on bands as narrow as its holes', whose masses depend strongly on the functional, and whose real carriers often hop as small polarons, while in our tests the electrons' masses of 12 semiconductors were 8% off HSE06's."}, "notes": ["A carrier's mass is the harmonic mean over directions.", "The distance to the next band is the least at one k-point, among the states within 0.1 eV of the edge.", "Coordinates of k are in the reciprocal axes of the conventional cell.", "The remaining notes are on the crystal's structure and ground state.", "The gap of a halide in r²SCAN is typically 25 to 35% too narrow, by our tests."], "structure": {"cell": {"a": 10.003, "b": 9.257, "c": 5.149, "beta": 108.32}, "sites": [["Cd", "4e", 0, 0.1319, 0.25], ["Be", "8f", 0.2059, 0.4234, 0.2201], ["F", "8f", 0.1285, 0.0641, 0.6747], ["F", "8f", 0.1515, 0.4914, 0.4469], ["F", "8f", 0.1609, 0.2659, 0.1834]], "relaxed_in": "r²SCAN", "starting_structure": "a calculated one from the Alexandria database"}, "values": {"electron_mass_mₑ": 0.75, "electron_masses_by_direction_mₑ": {"at 9° from [10−1]": 0.72, "across that direction": 0.77}, "electron_density_of_states_mass_mₑ": 0.74, "effective_density_of_conduction_states_at_300_K_per_cm3": 1.6e+19, "conduction_bottom_at": "Γ", "distance_to_the_next_conduction_band_eV": 2.15, "hole_mass_mₑ": 3.8, "hole_masses_by_direction_mₑ": {"at 7° from a": 1.9, "along b": 4.0, "at 7° from the normal to the ab plane": 39}, "hole_density_of_states_mass_mₑ": 7.1, "effective_density_of_valence_states_at_300_K_per_cm3": 4.8e+20, "valence_top_at": "zone-boundary point k = (1, 0, 0)", "distance_to_the_next_valence_band_eV": 0.0}, "ground_state": {"method": "r²SCAN", "program": "dft", "energy_above_hull_meV_per_atom": 33, "magnetic_order": "none"}, "run_times": {"this_property": ["r²SCAN single point with band energies, 5 runs (18 atoms, 40 k-points): from 8 s (bands at 78 k-points) to 20 s (bands at 320 k-points) on 16 vCPUs (Intel Xeon), summing to 68 s.", "BoltzTraP2, band interpolation and Boltzmann transport (18 atoms, 7 bands, 573 irreducible k-points): 10 s on 4 vCPUs (AMD EPYC).", "Together these used 19 vCPU-minutes."]}}